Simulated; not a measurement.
{"formula": "ZnAl5S8", "space_group": "F-43m", "property": "Bader charges", "method": {"name": "r²SCAN, with Bader's analysis of the density", "program": "our DFT code", "known_error": "In our tests on over 100 crystals, our DFT code's and VASP's mean charges of an element differed by 0.01 e in the median, and by about 0.3 e at most, in perchlorates, where our DFT code's match a calculation with all the electrons."}, "notes": ["Sites are numbered by element in the order of the structure's list, and are given only where an element's atoms differ by 0.05 e or more.", "A Bader charge is not an oxidation state: in a salt it's usually smaller, and in an alloy it also counts how the atoms share the space.", "Our own script averages the atoms' charges, and gives any maximum of the density on a bond between two like atoms of a non-metal or metalloid to those atoms.", "Electrons between the atoms, as in an electride, count as an atom's unless the density has a maximum there."], "structure": {"cell": {"a": 10.022}, "sites": [["Zn", "4a", 0, 0, 0], ["Al", "4c", 0.25, 0.25, 0.25], ["Al", "16e", 0.6275, 0.6275, 0.6275], ["S", "16e", 0.3827, 0.3827, 0.3827], ["S", "16e", 0.8665, 0.8665, 0.8665]], "relaxed_in": "r²SCAN", "starting_structure": "a calculated one from the Alexandria database"}, "values": {"mean_charges_e": {"Zn": 0.96, "Al": 2.31, "S": -1.57}, "charges_of_unlike_sites_e": {"Al1": 2.27, "Al2": 2.32, "S1": -1.66, "S2": -1.48}, "mean_basin_volumes_Å3": {"Zn": 13.2, "Al": 5.1, "S": 26.6}}, "ground_state": {"method": "r²SCAN", "program": "our DFT code", "energy_above_hull_meV_per_atom": 65, "magnetic_order": "none"}, "notes_on_the_results": {"notes": ["The remaining notes are on the crystal's structure and ground state.", "The ground state's Fermi level lies about 0.8 eV above a gap of about 2.7 eV, with 1 electron between them for every 14 atoms."]}, "run_times": {"this_property": ["Our DFT code, r²SCAN single point with Bader charges (14 atoms, 7×7×7 k-mesh): 20 s on 4 vCPUs (AMD EPYC)."]}}